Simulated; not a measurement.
{"formula": "Pu2PCl2", "space_group": "R-3m", "property": "relaxed structure and formation energy", "method": {"name": "r²SCAN+rVV10", "program": "dft", "known_error": "On compounds of Pa to Cm in our tests, with or without rVV10, it missed over 50 measured formation enthalpies by 0.07 to 0.08 eV per atom and 147 volumes by 2.2% on average."}, "notes": ["A learned potential took the relaxation's first steps, and DFT finished it. No distortion of lower symmetry was looked for, except any that an order of spins or orbitals brings, so the crystal may be unstable against one.", "The values with spin–orbit coupling rest on a further run, with no atom moved and the spins started along c. All the others leave it out. With Pa to Cm we haven't tested the coupling's effect on the formation energy against measurement, and it can differ much between functionals and between programs.", "The hull is built from a list of measured and predicted phases of these elements, in the same method. Most of those were relaxed by a learned potential and then loosely by DFT, which in a few left the potential's cell as it was.", "In our tests the cohesive energies of Th to Cm missed by up to 1 eV per atom.", "The density takes Pu's mass number as 244.", "The states at the Fermi level are averaged over about 0.1 eV.", "Our list of phases has no other structure of this formula, so none was compared.", "A partly filled 5f shell has several states in r²SCAN, and a calculation can end in one that is up to 0.1 eV per atom above the lowest, with another gap and another ranking of the magnetic orders. In our tests, r²SCAN's volumes for metals with moments on plutonium ran from 6% too small to 10% too large.", "The moments on plutonium are the spins alone, without the orbital moment, which opposes the spin and is usually as large or larger. The real moments on plutonium, and their order, may be quite different, and in many such metals they vanish. With five 5f electrons plutonium's real moment is about 1 μB at most, and with six it is zero, so a larger spin here doesn't mean a larger real moment.", "Plutonium has no stable isotope, so this crystal is radioactive.", "DFT can miss strong correlation in the 5f bands of plutonium, so the real states at the Fermi level may be quite different.", "Without a U, r²SCAN+rVV10 can turn an insulating oxide or halide with moments into a metal.", "r²SCAN+rVV10 can give a metal moments that are too large, or that the real one lacks, and can choose the wrong order."], "caution": "Some of these results are doubtful; see the notes after them.", "structure": {"cell": {"a": 4.072, "c": 27.624}, "sites": [["Pu", "6c", 0, 0, 0.3908], ["P", "3a", 0, 0, 0], ["Cl", "6c", 0, 0, 0.2176]], "relaxed_in": "r²SCAN+rVV10", "before_relaxation": {"source": "a calculated one from the Alexandria database", "space_group": "R-3m", "cell": {"a": 4.057, "c": 29.539}, "sites": [["Pu", "6c", 0, 0, 0.3874], ["P", "3a", 0, 0, 0], ["Cl", "6c", 0, 0, 0.2254]]}}, "values": {"formation_energy_eV_per_atom": -1.98, "energy_above_hull_meV_per_atom": 45, "cohesive_energy_eV_per_atom": 4.7, "band_gap_eV": 0.0, "states_at_fermi_level_per_eV_per_atom": 0.53, "unenhanced_sommerfeld_coefficient_mJ_per_K2_per_mol_of_atoms": 1.24, "density_g_per_cm3": 7.41, "volume_Å3_per_atom": 26.44, "magnetic_order": "antiferromagnetic", "kind_of_order_is_decided_in_this_method": true, "net_moment_μB_per_formula_unit": 0.0, "formation_energy_with_spin_orbit_eV_per_atom": -1.938, "band_gap_with_spin_orbit_eV": 0.0, "states_at_fermi_level_with_spin_orbit_per_eV_per_atom": 0.67, "dimensions_of_bonding": 2, "is_polar": false, "nearest_neighbours_Å": {"Pu–P": 2.84, "Pu–Cl": 2.85}, "neighbours": {"Pu": "3 P at 2.84 Å and 3 Cl at 2.85 Å [PuP₃Cl₃ octahedron]", "P": "6 Pu at 2.84 Å", "Cl": "3 Pu at 2.85 Å"}, "shortest_distances_of_other_pairs_Å": {"Pu–Pu": 3.95}, "lowest_mixture_of_other_formulas": [{"formula": "Pu2Cl5", "space_group": "C2/c", "share_of_atoms": 0.525, "formation_energy_eV_per_atom": -2.505, "structure_is_from": "OQMD"}, {"formula": "Pu6P5Cl", "space_group": "C2/m", "share_of_atoms": 0.3, "formation_energy_eV_per_atom": -1.575, "structure_is_from": "Alexandria"}, {"formula": "Pu4P3", "space_group": "I-43d", "share_of_atoms": 0.175, "formation_energy_eV_per_atom": -1.356, "structure_is_by_analogy": true}], "energy_above_that_mixture_meV_per_atom": 45}, "notes_on_the_results": {"notes": ["Through its 3 P and 3 Cl, Pu shares edges with 9 Pu, and corners with 3 Pu (Pu–P–Pu 180°).", "The strongest bonds, judged by their lengths, form layers, and the shortest contact between those is Cl–Cl at 3.67 Å.", "The formation energy is relative to distorted δ-Pu (not its usual form, antiferromagnetic in r²SCAN+rVV10, unlike the real metal), black P (measured enthalpies usually start from red P or else from white P, which lies higher) and Cl₂ molecules.", "In its magnetic order, a distortion strains the crystal by up to 0.9% and shifts atoms by up to 0.03 Å, which is averaged out in the structure that is given."]}, "run_times": {"relaxation_and_ground_state": ["The learned potential PET-OMat, first guess at the structure, which DFT may not use (5 atoms): 8 s on 4 vCPUs (AMD EPYC).", "r²SCAN+rVV10 single point, 10 runs (5 atoms, spin-polarised): from 25 s (432 k-points, light settings) to 2.5 min (196 k-points, light settings) on 4 vCPUs, summing to 9.5 min.", "r²SCAN+rVV10 single point, 10 runs (spin-polarised, light settings): from 14 s (10 atoms, 200 k-points) to 3.8 min (20 atoms, 108 k-points) on 16 vCPUs, summing to 12 min.", "r²SCAN+rVV10 relaxation, 9 runs (spin-polarised): from 17 s (5 atoms, 392 k-points, 2 steps) to 5.5 min (20 atoms, 75 k-points, 12 steps) on 16 vCPUs, summing to 25 min.", "r²SCAN+rVV10 relaxation, 2 runs (spin-polarised): 79 s (5 atoms, 722 k-points, 2 steps) and 9.1 min (10 atoms, 196 k-points, 9 steps) on 4 vCPUs (Intel Xeon).", "r²SCAN+rVV10 single point with band energies (20 atoms, 200 k-points, bands at 141 k-points, spin-polarised): 44 s on one H100 GPU.", "r²SCAN+rVV10 single point with density of states (20 atoms, 48 k-points, 384-point k-mesh for the density of states, spin-polarised): 2.1 min on 16 vCPUs (AMD EPYC).", "r²SCAN+rVV10+SOC single point with density of states (20 atoms, 48 k-points, 384-point k-mesh for the density of states): 82 min on 16 vCPUs (Intel Xeon).", "Together these used 34 vCPU-hours and 44 s of an H100."]}}